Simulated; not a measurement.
{"formula": "SrMg2(PO4)2", "space_group": "P-3", "property": "relaxed structure and formation energy", "method": {"name": "r²SCAN", "program": "dft", "known_error": "On oxides and halides in our tests, it missed measured formation enthalpies by 0.07 eV per atom and volumes by 1% on average. Its competing phases and elements may have used one too. Put on one zero, their energies agreed within 0.13 meV per atom in nine of ten, but about one magnetic run in fifty ended in another state."}, "notes": ["A learned potential took the relaxation's first steps, and DFT finished it. No distortion of lower symmetry was looked for, except any that an order of spins or orbitals brings, so the crystal may be unstable against one.", "The hull is built from a list of measured and predicted phases of these elements, in the same method. Most of those were relaxed by a learned potential and then loosely by DFT, which in a few left the potential's cell as it was.", "A label such as O1 counts that element's sites, in the structure's order.", "The formation energy is relative to fcc Sr (ferromagnetic in r²SCAN, unlike the real metal; the moments lower that metal by about 8 meV per Sr atom), hcp Mg, black P (measured enthalpies usually start from red P or else from white P, which lies higher) and O₂ molecules.", "Our list of phases has no other structure of this formula, so none was compared.", "The gap in r²SCAN is typically 20 to 30% too narrow, by our tests."], "structure": {"cell": {"a": 5.234, "c": 7.845}, "sites": [["Sr", "1a", 0, 0, 0], ["Mg", "2d", "1/3", "2/3", 0.3038], ["P", "2d", "1/3", "2/3", 0.7367], ["O", "2d", "1/3", "2/3", 0.5442], ["O", "6g", 0.0373, 0.4122, 0.8051]], "relaxed_in": "r²SCAN", "before_relaxation": {"source": "a calculated one, made by putting other elements into a structure from the Materials Project or the Crystallography Open Database and relaxing it with the learned potential PET-OMat", "space_group": "P-3", "cell": {"a": 5.279, "c": 7.962}, "sites": [["Sr", "1a", 0, 0, 0], ["Mg", "2d", "1/3", "2/3", 0.305], ["P", "2d", "1/3", "2/3", 0.7357], ["O", "2d", "1/3", "2/3", 0.5446], ["O", "6g", 0.038, 0.4108, 0.8038]]}}, "values": {"formation_energy_eV_per_atom": -2.933, "energy_above_hull_meV_per_atom": 24, "cohesive_energy_eV_per_atom": 5.6, "band_gap_eV": 5.54, "gap_is_direct": true, "least_direct_gap_eV": 5.54, "density_g_per_cm3": 2.91, "volume_Å3_per_atom": 14.31, "magnetic_order": "none", "dimensions_of_bonding": 3, "is_polar": false, "nearest_neighbours_Å": {"P–O": 1.51, "Mg–O": 1.89, "Sr–O": 2.57}, "neighbours": {"Sr": "6 O at 2.57 Å [SrO₆ octahedron]", "Mg": "4 O (1 at 1.89 and 3 at 1.97 Å) [MgO₄ tetrahedron, angles 103 to 116°]", "P": "4 O (1 at 1.51 and 3 at 1.55 Å)", "O1": "1 P at 1.51 Å and 1 Mg at 1.89 Å", "O2": "1 P at 1.55 Å, 1 Mg at 1.97 Å and 1 Sr at 2.57 Å"}, "shortest_distances_of_other_pairs_Å": {"Sr–Mg": 3.85}, "lowest_mixture_of_other_formulas": [{"formula": "Mg3(PO4)2", "space_group": "P2_1/c", "share_of_atoms": 0.667, "formation_energy_eV_per_atom": -2.855, "structure_is_from": "the Materials Project"}, {"formula": "Sr3(PO4)2", "space_group": "R-3m", "share_of_atoms": 0.333, "formation_energy_eV_per_atom": -3.162, "structure_is_from": "the Materials Project"}], "energy_above_that_mixture_meV_per_atom": 24}, "notes_on_the_results": {"notes": ["Through its 6 O, Sr shares corners with 6 Mg and 6 P. Through its 4 O, Mg shares corners with 3 Sr and 4 P. Through its 4 O, P shares corners with 3 Sr and 4 Mg.", "No moments survive from a start with parallel spins.", "The band gap is direct, at Γ."]}, "run_times": {"relaxation_and_ground_state": ["The learned potential PET-MAD, first guess at the structure, which DFT may not use (13 atoms): 13 s on 4 vCPUs (Intel Xeon).", "r²SCAN single point, 2 runs (13 atoms): 11 s (48 k-points, spin-polarised) and 12 s (192 k-points) on 4 vCPUs (AMD EPYC).", "r²SCAN relaxation (13 atoms, 48 k-points, 6 steps): 12 s on 4 vCPUs (AMD EPYC).", "r²SCAN single point with band energies, 2 runs (13 atoms, 48 k-points): 8 s (bands at 4 k-points) and 15 s (bands at 68 k-points) on 4 vCPUs (AMD EPYC).", "Together these used 4.7 vCPU-minutes."]}}